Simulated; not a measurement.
{"formula": "Cs3Ag2ScCl8", "space_group": "P-3m1", "property": "refractive index and optical absorption", "method": {"name": "r²SCAN+rVV10 by independent particles, moved to HSE06's gap, without excitons, local fields, phonons or spin–orbit coupling", "program": "dft", "known_error": "In our tests on 54 crystals with direct gaps over 1.2 eV, it missed the refractive index measured below the gap by 3% on average, while Abbe numbers were about a quarter too high, and absorption near the edge was often only half the measured."}, "notes": ["The onsets rest on HSE06's gap, which is too narrow in such halides, and leave out excitons, which lower a real edge and so take back part of that error. In our tests on five, that gap lay from 1.5 eV under the measured edge of absorption to 0.3 above it.", "The remaining notes are on the crystal's structure and ground state.", "r²SCAN+rVV10 puts Cu's and Ag's filled d levels too high, so such a compound's gap is typically 1 to 2 eV too narrow, and can close."], "values": {"refractive_index_at_long_wavelengths": 1.73, "electronic_permittivity": 2.99, "refractive_index_at_589_nm": 1.76, "refractive_index_at_589_nm_by_polarisation": {"across c": 1.74, "along c": 1.8}, "birefringence_at_long_wavelengths": 0.052, "birefringence_at_589_nm": 0.057, "abbe_number": 32, "onset_of_direct_absorption_at_1_per_μm_eV": 4.68, "onset_above_band_gap_eV": 0.04, "onset_of_direct_absorption_at_10_per_μm_eV": 4.74, "direct_absorption_at_589_nm_per_μm": 0, "efficiency_of_an_ideal_solar_cell_0.5_μm_thick_by_direct_absorption_percent": 0.0}, "structure": {"cell": {"a": 7.162, "c": 9.923}, "sites": [["Cs", "1a", 0, 0, 0], ["Cs", "2d", "1/3", "2/3", 0.3695], ["Ag", "2d", "1/3", "2/3", 0.8059], ["Sc", "1b", 0, 0, 0.5], ["Cl", "2d", "1/3", "2/3", 0.0459], ["Cl", "6i", 0.1601, 0.8399, 0.6503]], "relaxed_in": "r²SCAN+rVV10", "starting_structure": "a calculated one from the Alexandria database"}, "ground_state": {"method": "r²SCAN+rVV10", "program": "dft", "energy_above_hull_meV_per_atom": 82, "magnetic_order": "none"}, "notes_on_the_results": {"notes": ["Every transition is moved up by 1.22 eV, which makes the least direct gap 4.65 eV, as in HSE06. That is also its band gap, to within 0.02 eV.", "The transition across r²SCAN+rVV10's least direct gap, at M, is forbidden or nearly so: its Kane energy 2|p|²/m is under 0.01 eV. The first transition at that point whose mean Kane energy is 1 eV or more lies 1.64 eV higher. But absorption is strong just above that gap, so the transition across the least direct gap doesn't describe the edge.", "The polarisations' onsets lie close together: their spread, from where one reaches 1 per μm to where all do, is 0.01 eV.", "Up to 12 eV, the mean ε₂, smoothed by 0.1 eV, has 5 peaks, of which the lowest in energy and the most prominent are 0.82 at 4.8 eV, 2.8 at 6.3 eV, 2.1 at 8.1 eV and 3.0 at 11.2 eV."]}, "run_times": {"this_property": ["HSE06 single point with band energies (14 atoms, 18 k-points, bands at 4 k-points): 40 s on 16 vCPUs (Intel Xeon).", "r²SCAN+rVV10 single point with independent-particle optics (14 atoms, 48 k-points, 148 bands, k·p interpolation between the k-points): 42 s on 4 vCPUs (Intel Xeon).", "r²SCAN+rVV10 single point with independent-particle optics (14 atoms, 48 k-points, 1 k-point for the optics, 37 empty bands): 29 s on 4 vCPUs (Intel Xeon).", "Together these used 15 vCPU-minutes."]}}